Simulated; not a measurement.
{"material": "amorphous Bi₆₁Nb₃₉ oxide", "family": "optical oxide films and glasses", "design": {"base": "Bi", "second": "Nb", "second_percent": 39, "third": null, "third_percent": 0, "fourth": null, "fourth_percent": 0}, "nominal_atomic_percent": {"Bi": 21.11, "Nb": 13.49, "O": 65.4}, "method": "One cell of this glass, which learned potentials quenched from the melt and DFT then relaxed. One cell's values scatter about the glass's. Springs kept the hot anions from pairing. So fast a quench leaves more disorder than a real glass has, and the composition may really crystallise or unmix. VASP then calculated the cells in r²SCAN+rVV10 at one k-point, without spin. A cell counts as relaxed if no force is over 0.15 eV/Å. A learned potential proposes how the ions follow a strain or a field, and directions in which it slides are pinned. That can leave one cell's modulus a fifth too high. The moduli are Voigt's averages, an upper bound. Neighbours are counted within 1.32 times the cation's usual distance to its three nearest anions, and their means are over the cations. The mean bond length averages each kind of bond's median. The formation energy is from the elements' crystals and molecules, whose runs had their own cutoff and k-meshes, with no correction. The electrons' responses are plain r²SCAN's. ε∞ and the Born charges are from our DFT code, by perturbation theory on a 3×3×3 mesh, and the ions' part of κ from its r²SCAN+rVV10 forces at one k-point. For the charges and the ions' part, our DFT code first relaxed each cell's atoms and volume again, in r²SCAN+rVV10. ε∞, the other values and any relaxed structure shown are of the cells as VASP had relaxed them. The spectrum is VASP's, of independent electrons on a 2×2×2 mesh, with the empty bands raised by HSE06's shift. Tauc's line is fitted where α is 30,000 to 200,000 per cm, and no gap is given where it ends well below the cells' lowest transitions. The index is at 633 nm, from our DFT code's ε∞, with that spectrum's dispersion.", "check_against_measurements": {"summary": "Against measurements on dense films and bulk glasses of oxides and oxynitrides, this method's mean error, and its root-mean-square error in a change, were: density 1% low and 5% (45 cases); Young's modulus 18% low and 21% (29 cases); index 1% high and 3% (34 cases); dielectric constant κ 3% low and 37% (76 cases); Tauc gap 13% low and 23% (31 cases, and 1 with no value). Over amorphous materials of all sorts, they were 1% high and 2% for 50 bond lengths, and 1% high and 13% for 53 coordination numbers. No formation energy or thermal conductivity was compared. Those cases had ε∞, the Born charges and the forces from VASP, so the index and κ with our DFT code's haven't been compared with measurements.", "properties": {"density": {"bar": "met", "least_change_taken_as_resolved": "12%"}, "Young's modulus": {"bar": "missed, with an error in a change of 21% (23% among films), against a bar of 11% and 64% for predicting no change", "least_change_taken_as_resolved": "26%"}, "refractive index": {"bar": "missed, with an error in a change of 4.1% among films, against a bar of 3.5% and 19% for predicting no change", "least_change_taken_as_resolved": "7%"}, "dielectric constant κ": {"bar": "missed, with an error in a change of 37% (45% among films), against a bar of 15% and 90% for predicting no change", "least_change_taken_as_resolved": "57%"}, "Tauc gap": {"bar": "missed, with an error in a change of 23%, against a bar of 9% and 39% for predicting no change", "least_change_taken_as_resolved": "26%"}, "mean bond length": {"bar": "missed, with an error in a change of 2.7% among films, against a bar of 2% and 22% for predicting no change", "least_change_taken_as_resolved": "4%"}, "mean coordination number": {"bar": "missed, with an error in a change of 13% (15% among films), against a bar of 10% and 69% for predicting no change", "least_change_taken_as_resolved": "17%"}}}, "atoms_in_the_cell": {"Bi": 21, "Nb": 13, "O": 64}, "density_g_per_cm3": 7.061, "youngs_modulus_gpa": 60.185, "mean_coordination": 5.706, "mean_bond_length_angstrom": 2.184, "formation_energy_ev_per_atom": -2.085, "static_dielectric_constant": 35.527, "refractive_index": 2.328, "tauc_gap_ev": 3.736, "bulk_modulus_gpa": 45.734, "shear_modulus_gpa": 23.497, "electronic_dielectric_constant": 5.083, "hse06_gap_between_levels_at_gamma_ev": 3.793, "failures": [], "structure_from_the_learned_potential": {"cubic_cell_side_angstrom": 11.78, "positions_angstrom": {"Bi": [[8.523, 4.278, 10.181], [4.642, 10.167, 4.255], [0.269, 8.97, 2.904], [1.583, 7.528, 6.069], [3.391, 0.502, 6.847], [8.486, 9.773, 0.266], [10.907, 2.618, 1.031], [7.559, 3.297, 1.883], [2.546, 2.475, 10.285], [9.476, 0.204, 8.878], [11.764, 10.966, 6.379], [10.206, 2.124, 4.817], [1.36, 5.707, 10.209], [0.263, 5.306, 3.455], [8.202, 8.359, 5.704], [4.125, 10.342, 10.504], [6.336, 1.658, 9.154], [3.234, 7.102, 2.5], [11.77, 10.503, 11.519], [6.927, 7.389, 9.244], [7.12, 4.247, 6.051]], "Nb": [[6.196, 10.405, 7.871], [10.475, 5.514, 7.225], [11.509, 2.681, 8.465], [10.362, 7.949, 9.321], [1.8, 0.947, 3.561], [4.653, 4.761, 8.516], [7.436, 0.51, 5.461], [4.84, 4.949, 11.727], [9.641, 6.28, 1.242], [2.199, 3.778, 6.573], [4.815, 0.473, 1.118], [2.613, 3.33, 1.653], [5.296, 6.971, 5.471]], "O": [[11.203, 4.665, 1.45], [5.03, 5.735, 4.257], [4.023, 3.448, 7.199], [0.287, 0.695, 4.788], [6.425, 1.039, 7.063], [11.002, 6.997, 2.468], [4.687, 3.51, 10.086], [0.657, 3.773, 10.063], [6.667, 4.603, 0.138], [8.594, 8.555, 10.168], [4.351, 6.568, 0.689], [3.066, 11.751, 4.691], [1.808, 11.07, 7.393], [4.66, 11.527, 8.835], [6.532, 3.987, 8.194], [9.148, 6.696, 8.185], [3.618, 0.656, 11.4], [7.871, 2.363, 5.064], [1.339, 7.22, 3.969], [4.998, 6.025, 9.966], [1.105, 2.733, 2.885], [6.246, 11.7, 4.219], [3.711, 8.017, 5.363], [8.642, 7.846, 1.174], [5.077, 6.158, 7.241], [0.692, 9.408, 5.205], [4.453, 10.8, 2.163], [7.289, 11.334, 9.143], [11.145, 6.637, 5.934], [7.311, 6.434, 5.769], [9.562, 2.351, 2.664], [9.269, 0.215, 4.95], [2.231, 5.378, 5.661], [2.135, 5.184, 2.356], [10.523, 1.763, 7.157], [4.831, 10.557, 6.513], [1.561, 2.307, 7.942], [3.418, 1.638, 2.354], [8.558, 5.278, 2.283], [8.416, 1.998, 9.437], [2.259, 2.538, 5.273], [11.271, 1.323, 9.732], [1.844, 8.421, 1.575], [9.85, 11.048, 10.783], [1.218, 11.523, 2.387], [6.957, 8.521, 7.437], [9.716, 5.951, 11.136], [2.821, 4.375, 11.565], [8.958, 3.17, 0.2], [10.202, 4.115, 8.813], [5.714, 10.955, 11.638], [10.479, 9.924, 1.231], [2.671, 5.067, 8.627], [5.603, 9.118, 9.317], [11.474, 8.541, 10.733], [11.652, 6.543, 8.729], [7.67, 10.614, 6.503], [6.334, 8.532, 4.688], [6.357, 1.444, 1.221], [9.212, 4.509, 6.253], [10.595, 9.225, 8.108], [4.49, 3.835, 1.532], [0.212, 4.237, 7.011], [1.634, 2.293, 0.433]]}}, "structure_relaxed_by_dft": {"cubic_cell_side_angstrom": 11.59, "positions_angstrom": {"Bi": [[8.261, 4.304, 9.872], [4.681, 10.021, 4.137], [0.635, 8.82, 2.521], [1.508, 7.5, 5.776], [2.927, 0.37, 6.486], [8.296, 9.341, 0.601], [10.936, 2.607, 0.735], [7.77, 3.387, 2.259], [2.457, 1.881, 9.879], [8.895, 0.21, 8.897], [11.07, 10.662, 6.022], [10.027, 2.195, 4.59], [1.049, 5.507, 10.146], [0.218, 5.196, 3.398], [8.229, 8.239, 6.386], [4.036, 9.605, 0.092], [5.909, 1.937, 9.277], [3.605, 6.569, 2.778], [11.379, 10.73, 11.274], [6.341, 7.626, 9.736], [6.832, 4.08, 6.063]], "Nb": [[5.543, 10.386, 7.981], [10.327, 5.419, 7.063], [11.282, 2.505, 8.226], [10.239, 7.879, 9.268], [1.578, 0.76, 3.305], [4.244, 4.951, 8.297], [7.182, 0.75, 5.414], [4.81, 4.693, 11.532], [9.801, 5.944, 1.062], [2.122, 3.717, 6.309], [4.961, 1.139, 1.391], [2.527, 3.279, 1.621], [5.351, 7.028, 5.511]], "O": [[0.098, 4.551, 1.139], [5.239, 5.674, 4.305], [3.974, 3.587, 6.872], [0.054, 0.558, 4.489], [6.835, 1.955, 6.855], [11.147, 6.903, 2.047], [3.959, 3.383, 9.737], [0.78, 3.431, 9.878], [6.363, 3.73, 10.998], [8.587, 8.385, 10.247], [5.365, 5.897, 1.131], [2.699, 11.156, 4.331], [1.333, 10.706, 7.017], [4.348, 0.281, 8.366], [6.179, 4.314, 8.243], [9.057, 6.677, 7.939], [4.645, 1.029, 11.173], [7.725, 2.616, 4.409], [1.495, 7.041, 3.655], [4.573, 5.937, 9.993], [0.799, 2.476, 2.613], [5.731, 0.394, 4.314], [3.686, 7.904, 4.77], [8.458, 7.178, 1.074], [4.539, 6.496, 7.21], [0.199, 9.108, 4.68], [4.719, 10.849, 1.725], [6.75, 11.345, 9.227], [11.046, 6.445, 5.666], [7.072, 6.423, 6.189], [9.532, 2.163, 2.378], [8.943, 0.334, 4.812], [2.113, 5.361, 5.483], [2.336, 4.648, 2.912], [10.305, 1.583, 6.934], [4.436, 10.214, 6.351], [1.593, 2.158, 7.717], [3.275, 1.584, 2.542], [9.366, 4.969, 2.694], [8.183, 2.152, 9.61], [2.07, 2.411, 5.028], [11.056, 1.127, 9.49], [3.027, 8.35, 1.501], [9.304, 11.042, 10.872], [1.106, 11.255, 1.938], [6.824, 8.707, 7.858], [10.358, 6.216, 10.764], [2.837, 4.714, 0.294], [9.115, 4.049, 0.284], [10.15, 4.025, 8.66], [5.965, 8.735, 11.586], [10.435, 9.566, 1.212], [2.347, 5.068, 8.285], [4.794, 9.115, 9.189], [11.534, 8.843, 10.226], [11.533, 6.535, 8.438], [7.059, 10.874, 6.589], [6.342, 8.556, 4.891], [6.721, 1.431, 1.624], [8.986, 4.415, 6.231], [10.01, 9.15, 7.911], [4.509, 3.194, 1.324], [0.158, 4.009, 6.738], [1.761, 2.132, 0.318]]}}, "run_times": ["r²SCAN response to a field in our DFT code, 8 runs (98 to 99 atoms): 35 to 45 s each on one H100.", "r²SCAN+rVV10 relaxation in our DFT code, 4 runs (98 to 99 atoms): 66 to 224 s each on 8 vCPUs (AMD EPYC, Intel Xeon).", "r²SCAN+rVV10 force constants in our DFT code, along moves proposed by the learned potential PET-MAD-S 1.6, 4 runs (98 to 99 atoms): 160 to 397 s each on 8 vCPUs (AMD EPYC, Intel Xeon)."]}